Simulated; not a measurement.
{"formula": "La3YN4", "space_group": "P2/c", "property": "elastic stiffness", "method": {"name": "r²SCAN, from the stresses under strains of about 1% with the atoms relaxed, at 0 K", "program": "dft", "known_error": "In our tests of r²SCAN on semiconductors and insulators without moments, the bulk modulus was typically 6% from the measured one (167 crystals), and the shear modulus 4%, mostly too high (57). The strained cells have tetrahedra with Blöchl's correction."}, "notes": ["The constants are the independent ones, in Voigt's notation, with x along a and y in the plane of a and b.", "The first three moduli are a polycrystal's, as Hill's means of Reuss's and Voigt's bounds, and they give the sound speeds and the Debye temperature. The hydrostatic bulk modulus is a single crystal's, in the limit of zero pressure. The minimum conductivity is Cahill's estimate of what vibrations alone would carry in the same solid fully disordered, at high temperature, and isn't the crystal's.", "An elastically stable crystal can still have unstable vibrations."], "caution": "The crystal's structure or ground state is in some doubt; see the notes after the results.", "structure": {"cell": {"a": 6.376, "b": 7.37, "c": 6.369, "beta": 109.49}, "sites": [["La", "2e", 0, 0.1224, 0.25], ["La", "2e", 0, 0.6303, 0.25], ["La", "2f", 0.5, 0.3702, 0.25], ["Y", "2f", 0.5, 0.8762, 0.25], ["N", "4g", 0.2528, 0.361, 0.5099], ["N", "4g", 0.263, 0.1232, 0.9961]], "relaxed_in": "r²SCAN", "starting_structure": "a calculated one from the Alexandria database"}, "values": {"bulk_modulus_GPa": 134, "shear_modulus_GPa": 66.3, "young_modulus_GPa": 171, "poisson_ratio": 0.29, "elastically_stable": true, "elastic_constants_GPa": {"C11": 247, "C12": 85.7, "C13": 83.9, "C22": 232, "C23": 75.7, "C33": 237, "C44": 46.9, "C55": 74.5, "C66": 68.4, "C15": 4.6, "C25": -9.2, "C35": -2.0, "C46": -17.9}, "density_g_per_cm3": 6.61, "hydrostatic_bulk_modulus_GPa": 134, "bulk_modulus_bounds_GPa": [134, 134], "shear_modulus_bounds_GPa": [63.2, 69.3], "universal_anisotropy_index": 0.49, "bulk_over_shear_modulus": 2.02, "young_moduli_along_x_y_z_GPa": [200, 190, 198], "linear_compressibilities_along_x_y_z_per_TPa": [2.25, 2.65, 2.58], "longitudinal_sound_speed_km_per_s": 5.8, "transverse_sound_speed_km_per_s": 3.17, "mean_sound_speed_km_per_s": 3.53, "debye_temperature_K": 404, "minimum_lattice_thermal_conductivity_W_per_m_K": 1.0}, "ground_state": {"method": "r²SCAN", "program": "dft", "energy_above_hull_meV_per_atom": 44, "magnetic_order": "none"}, "notes_on_the_results": {"notes": ["The remaining notes are on the crystal's structure and ground state.", "In r²SCAN, a gap as narrow as this crystal's is often half the real one, or less."]}, "run_times": {"this_property": ["r²SCAN relaxation in a fixed cell for the elastic constants, 9 runs (16 atoms, 1,089 k-points): from 39 s (5 steps) to 3.2 min (8 steps) on 16 vCPUs (AMD EPYC), summing to 14 min.", "r²SCAN single point for the elastic constants (16 atoms, 1,089 k-points): 37 s on 16 vCPUs (AMD EPYC).", "Together these used 4.0 vCPU-hours."]}}